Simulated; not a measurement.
{"formula": "Au2HfAl", "space_group": "Fm-3m", "property": "relaxed structure and ground state", "method": {"name": "r²SCAN+D4", "program": "dft", "in_general": "The crystal is relaxed with density functional theory in a plane-wave PAW code, using r²SCAN+D4, with spin. That is r²SCAN, a meta-GGA functional, with the D4 correction for dispersion forces. DFT starts from a learned potential's guess (PET-MAD or PET-OMat) where that lies near the starting structure, and from the starting structure too where the guess goes far. A few collinear magnetic orders are tried wherever a moment survives, and the relaxation keeps the starting symmetry unless such an order lowers it. All this is at 0 K, for perfectly ordered crystals, without zero-point energy, spin–orbit coupling or a Hubbard U. D4 adds an attraction between pairs of atoms, whose strength goes by their elements, their numbers of neighbours and their estimated charges, and a term for triples. For many elements the pairs' strength can change abruptly with the number of neighbours, which put steps of up to 40 meV per atom in the energies of their measured crystals as we scaled the cells. Such steps turned up with Be, Na, Mg, K, Ca, Cr, Mn, Fe, Co, Ni, Rb, Sr, Tc, Ru, Pd, In, Sn, Cs, Ba, Eu, Re, Os, Tl and Pb, though seldom with some of them. Smaller ones, of up to about 7 meV per atom, also turned up with some of the other elements, most often Mo and W."}, "structure": {"cell": {"a": 6.556}, "sites": [["Au", "8c", 0.25, 0.25, 0.25], ["Hf", "4a", 0, 0, 0], ["Al", "4b", 0.5, 0.5, 0.5]], "relaxed_in": "r²SCAN+D4", "starting_structure": "a calculated one from the Materials Project", "before_relaxation": {"space_group": "Fm-3m", "cell": {"a": 6.624}, "sites": [["Au", "8c", 0.25, 0.25, 0.25], ["Hf", "4a", 0, 0, 0], ["Al", "4b", 0.5, 0.5, 0.5]]}}, "values": {"volume_Å3_per_atom": 17.61, "density_g_per_cm3": 14.13, "formation_energy_eV_per_atom": -0.519, "band_gap_eV": 0.0, "magnetic_order": "none"}, "notes_on_the_results": {"notes": ["Relaxed Au₂HfAl: space group Fm-3m, 4 atoms in the primitive cell, 17.61 Å³ per atom, 14.13 g/cm³", "Neighbours: Au has 4 Hf at 2.84 Å, 4 Al at 2.84 Å and 6 Au at 3.28 Å. Hf has 8 Au at 2.84 Å and 6 Al at 3.28 Å. Al has 8 Au at 2.84 Å and 6 Hf at 3.28 Å.", "Formation energy: −0.519 eV per atom, from fcc Au (space group Fm-3m), hcp Hf (space group P6_3/mmc) and fcc Al (space group Fm-3m).", "Magnetism: no moments. No lower state came from starting with parallel spins.", "Band gap (r²SCAN+D4): none, so it is a metal. The density of states at the Fermi level, averaged over about 0.1 eV, is 0.26 per eV per atom."]}, "run_times": {"this_calculation": ["r²SCAN+D4 single point, 4 runs (4 atoms): from 3 s (5×5×5 k-mesh, spin-polarised) to 3 s (432 k-points, spin-polarised, light settings) on 4 vCPUs (AMD EPYC), summing to 12 s.", "r²SCAN+D4 relaxation, 2 runs (4 atoms): 4 s (8×8×8 k-mesh, 5 steps) and 6 s (14×14×14 k-mesh, 4 steps) on 4 vCPUs (AMD EPYC).", "r²SCAN+D4 single point with band energies (4 atoms, 9×9×9 k-mesh, bands at 108 k-points): 8 s on 4 vCPUs (AMD EPYC).", "Together these used 2.0 vCPU-minutes."]}}